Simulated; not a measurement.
{"title": "Later ligand exchange, on α-cristobalite SiO₂(101) with 4.9 single silanols per nm²: first MgCp₂ binds at O–H and loses Cp as CpH; and in this step the grafted group loses Cp as CpH to another O–H", "sort": "later ligand exchange", "process": "Steps of this sort occur in a precursor's half-cycle of atomic layer deposition. These molecules and this surface are one of many combinations that were calculated for comparison, and need not be a working process.", "equation": "O–H* + O–Mg(C₅H₅)* → (O)₂Mg* + CpH", "notation": "A star marks what is bound to the surface. The atoms before a grafted atom count the surface's hydrogens that its ligands have taken, and it may be bonded to more. Cp is cyclopentadienyl.", "surface": "α-cristobalite SiO₂(101) with 4.9 single silanols per nm², carrying the product of O–H* + MgCp₂ → O–Mg(C₅H₅)* + CpH. Its Mg atom is bonded to one O and one OH of the face's own", "molecules": ["MgCp₂, bis(cyclopentadienyl)magnesium", "CpH, cyclopentadiene"], "series": [{"series": "on several surfaces: first MgCp₂ binds at X–H and loses Cp as CpH; and in this step the grafted group loses Cp as CpH to another X–H", "what_changes": "the surface", "here": "α-cristobalite SiO₂(101) with 4.9 single silanols per nm²"}, {"series": "on α-cristobalite SiO₂(101) with 4.9 single silanols per nm²: MgCp₂ loses one Cp after another, the first as it arrives from the gas", "what_changes": "the number of ligands already lost", "here": 1}], "method": {"slab": "The slab was cut from the bulk crystal, with two sheets of tetrahedra. Its lowest layers are held at the bulk's places, and their cut bonds are capped with H. Its top was annealed with the learned potential PET-MAD-S 1.6, and r²SCAN+rVV10 then chose among several forms. The cell has r²SCAN+rVV10's own lattice constants. For this record DFT relaxed all but the 40 held atoms of the slab's 122 (MgSi₃₂C₅H₂₀O₆₄), in a periodic cell of 12.86 by 12.86 Å at 99° (1.63 nm²) that is 25 Å high. Any DFT that went into making the slab beforehand, as for its lattice constants, was done in our DFT code, another plane-wave PAW code.", "dft": "Plane-wave PAW DFT in VASP 6.6.1, with a cutoff of 500 eV, the Γ point alone, Gaussian smearing of 0.01 eV and a dipole correction. Each gas is one molecule in a box, at the same cutoff. The PAW datasets are VASP's C_GW_new, H_GW, Mg, O_GW_new and Si, whose projectors are applied in real space on slabs. Structures were converged on r²SCAN+rVV10's own forces, to 0.03 eV/Å unless a doubt says otherwise, by our optimiser, in which a learned potential only chooses the next point. Each energy is then a single point from a fresh start, with its total moment held at a whole number. Where a closed shell on a slab had orbitals that polarise easily, or a narrow gap, a start with opposed moments was tried too, and a triplet if that won, if the gap was narrow or, in r²SCAN+rVV10, if one atom had filled and empty levels close together. A molecule with a small gap was tried at other total moments. Other methods began from r²SCAN+rVV10's moments, and on a slab kept an open shell's total. The lowest state is given, and that search can miss a lower one. The values in HSE06-D3(BJ), rev-vdW-DF2 and RPBE are such single points on r²SCAN+rVV10's structures, and not those methods' own minima or saddles. RPBE has no dispersion term, so can put a state that dispersion binds, as it does a large adsorbed molecule, far too high. Short launches in RPBE start each run, seed its spins, and print the charges of r²SCAN+rVV10's orbitals, which they then hold still. Their energies and forces, of which VASP can warn, aren't used.", "search": "Paths were searched with the potential PET-MAD (PET-MAD-S 1.6, learned from r²SCAN without spin), with D3(BJ) added. From 6 choices of reacting atoms it relaxed 222 poses with the bonds half made, tried to climb from 32 of them to saddles, and drove the bonds from 20 other starts, and found 49 paths, repeats included. The choices were of these sorts: at an OH bonded to one Mg and one Si, with that group's own hydrogen; at an OH bonded to one Si, with that group's own hydrogen. A second learned potential made 159 further searches for saddles. The path that is given began as the second potential's proposal. 7 of the lowest paths were then tried in DFT. The record gives one that runs downhill from the gas if there is one, and otherwise the lowest, preferring those without side reactions. Each saddle has a negative curvature in DFT, and was followed down on both sides. A lower path, or another reaction altogether, may exist.", "clusters": "A value “on a cluster” is the slab's in HSE06-D3(BJ), plus the named method's less HSE06-D3(BJ)'s on C5H14MgO5Si3, which is cut from each structure around the reacting atoms, with H on its 7 cut bonds. A gas is its own cluster. Those runs are PySCF's, all-electron and scalar-relativistic (X2C), with density fitting and no counterpoise correction. The functionals are in x2c-TZVPPall with added diffuse functions, and the VV10 and rVV10 terms are evaluated on densities that were converged without them. Whatever the cluster leaves out, such as most of a molecule's binding by dispersion, stays the hybrid's. As a test of the cut, the change from r²SCAN+rVV10 to HSE06-D3(BJ) in the barrier differs by 0.04 eV between cluster and slab, or 15% of that value. In six other cases, ωB97M-V's values on a cluster lay a mean 0.07 eV (6%) from its values on the whole slab in our DFT code, mostly binding more, and 0.19 eV (25%) for one adsorption.", "zero_point_terms": "They are harmonic, from the vibrations of 14 atoms at and around the reacting bonds, with all the others held. Each is for r²SCAN+rVV10's own states, and needn't suit a method whose value is between others. DFT's are from central differences of 0.03 Å, which soften the turning of an X–H, so that a free H₂'s or HF's reads up to about 200i cm⁻¹. "}, "known_errors": ["This sort of step missed our check against measurements. Against 4 measured apparent activation energies, of silanes with silica's OH and of water with Al–CH₃, with zero-point terms added, r²SCAN+rVV10 was off by 0.27 eV on average (31% of their mean size), and too low in 2. On the same structures the error was 0.26 eV (30%) in HSE06-D3(BJ), 0.28 eV (33%) in rev-vdW-DF2, 0.48 eV (56%) in RPBE. Of 5 differences over 0.3 eV between those cases, r²SCAN+rVV10 had the right sign in 3, and was off by 0.45 eV (55%) on average. One reference was measured in supercritical CO₂, and one is our slope through two measured rates. No barrier of a metal precursor, or on a nitride, was checked. As a rough test of energies, one molecule's ligand exchanges in r²SCAN+rVV10 released this share of a whole cycle's measured heat, which includes the film's condensation: 72% for Al₂O₃. These checks, and any counts of repeated searches, are from calculations in our DFT code, another code. On our DFT code's structures for 81 cases, VASP's barriers and energies differed from that code's by a mean 0.016 eV in r²SCAN+rVV10 (1.4% of their mean size), by 0.009 eV or less in HSE06-D3(BJ) and RPBE (under 1%), and by 0.031 eV in rev-vdW-DF2 (3%). In the 38 quickest of 64 cases that were repeated whole, r²SCAN+rVV10's values differed by a median 0.013 eV (1%). But three of those searches ended with another path or site, and had values up to fourfold, or 1.5 eV, apart.", "In 97 random steps of this kind, searched with one potential, a second search with twice the tries found a path more than 0.1 eV lower, or one with no barrier, in 16, where barriers averaged 0.9 eV. Three slower ones hadn't ended, and neither search can find a mechanism that wasn't among its routes.", "In our DFT code, a finer k-mesh moved barriers and reaction energies by under 0.01 eV on average (under 1%), and by 0.17 eV at most.", "Energies are electronic ones, extrapolated to no smearing, with no zero-point, thermal or entropy terms and no spin–orbit coupling. They hold for this slab and coverage, and the slab's size wasn't varied for this case."], "doubts": ["Some of these results are doubtful; see the notes after them."], "reacting_bonds": {"site_and_mechanism": "at an OH bonded to one Si, with that group's own hydrogen", "bonds_to_form": ["H109–C114", "Mg112–O105"], "bonds_to_break": ["O105–H109"], "bonds_free_to_break_or_stay": ["Mg112–C113", "Mg112–C114", "Mg112–C115", "Mg112–C116", "Mg112–C117"]}, "outcome": "Two saddles were found on the path. The path's largest rise is from the path's end to the products apart.", "values": [{"quantity": "barrier", "definition": "The energy of saddle 2 less that of the surface before the step. It's the path's largest rise from a minimum to a later saddle. The path itself starts 0.07 eV above the latter, and no barrier between those two was calculated.", "eV": {"r²SCAN+rVV10": 0.29, "HSE06-D3(BJ)": 0.36, "rev-vdW-DF2": 0.23, "RPBE": 0.52, "ωB97M-V on a cluster": 0.43}, "agreement": "The slab's 3 methods with dispersion span 0.13 eV, or 45% of r²SCAN+rVV10's value.", "zero_point_term_to_add_eV": {"r²SCAN+rVV10": -0.13}}, {"quantity": "reverse barrier", "definition": "The energy of saddle 2 less that of the path's end. It's the largest such rise on the way back from the path's end.", "eV": {"r²SCAN+rVV10": 0.4, "HSE06-D3(BJ)": 0.45, "rev-vdW-DF2": 0.41, "RPBE": 0.45, "ωB97M-V on a cluster": 0.62}, "agreement": "The slab's 3 methods with dispersion span 0.05 eV, or 12% of r²SCAN+rVV10's value.", "zero_point_term_to_add_eV": {"r²SCAN+rVV10": -0.13}}, {"quantity": "largest rise", "definition": "Each method's own largest rise from one state to a later one, between the reactants and the products, among the states that it calculated. In r²SCAN+rVV10 it's from the path's end to the products apart.", "eV": {"r²SCAN+rVV10": 0.94, "HSE06-D3(BJ)": 0.92, "rev-vdW-DF2": 0.85, "RPBE": 0.52, "ωB97M-V on a cluster": 0.93}, "agreement": "The slab's 3 methods with dispersion span 0.09 eV, or 10% of r²SCAN+rVV10's value.", "zero_point_term_to_add_eV": {"r²SCAN+rVV10": -0.04}}, {"quantity": "reaction energy", "definition": "The energy of the products apart less that of the surface before the step. It's negative where the step releases energy. The surface after was relaxed from this path's end, and may not be in its lowest form.", "eV": {"r²SCAN+rVV10": 0.83, "HSE06-D3(BJ)": 0.83, "rev-vdW-DF2": 0.67, "RPBE": 0.3, "ωB97M-V on a cluster": 0.73}, "agreement": "The slab's 3 methods with dispersion agree on the sign, and span 0.16 eV, or 19% of r²SCAN+rVV10's value. RPBE, without dispersion, has the same sign as r²SCAN+rVV10.", "zero_point_term_to_add_eV": {"r²SCAN+rVV10": -0.04}}, {"quantity": "reaction energy before anything leaves", "definition": "The energy of the path's end less that of the surface before the step.", "eV": {"r²SCAN+rVV10": -0.11, "HSE06-D3(BJ)": -0.09, "rev-vdW-DF2": -0.17, "RPBE": 0.07, "ωB97M-V on a cluster": -0.2}, "agreement": "The slab's 3 methods with dispersion agree on the sign, and span 0.08 eV, or 73% of r²SCAN+rVV10's value. RPBE, without dispersion, has the opposite sign to r²SCAN+rVV10.", "zero_point_term_to_add_eV": {"r²SCAN+rVV10": 0.0}}, {"quantity": "desorption energy of what leaves", "definition": "The energy of the products apart less that of the path's end. It includes the surface's relaxation afterwards, and no barrier to it was searched for.", "eV": {"r²SCAN+rVV10": 0.94, "HSE06-D3(BJ)": 0.92, "rev-vdW-DF2": 0.85, "RPBE": 0.23, "ωB97M-V on a cluster": 0.93}, "agreement": "The slab's 3 methods with dispersion agree on the sign, and span 0.09 eV, or 10% of r²SCAN+rVV10's value. RPBE, without dispersion, has the same sign as r²SCAN+rVV10.", "zero_point_term_to_add_eV": {"r²SCAN+rVV10": -0.04}}], "rate_constants": {"about": "log₁₀ of rates in s⁻¹ over one saddle at one site, by harmonic transition-state theory. Each takes its method's energies, and r²SCAN+rVV10's quantum vibrations of the atoms that the zero-point terms cover, with those under 50 cm⁻¹ raised to that. The spread is that of the methods with dispersion. It isn't the whole error, since tunnelling, other paths, anharmonic motion and the other atoms' entropy are left out. None is given where a barrier is too low for the theory, or from a molecule that the method binds by under 3kT. They haven't been checked against measurements, and aren't rates of growth or etching.", "tables": [{"of": "From the surface before the step over saddle 2. The products lie above this saddle, so the whole step can be far slower.", "rates": [{"celsius": 100, "log10_per_second": {"r²SCAN+rVV10": 10.3, "HSE06-D3(BJ)": 9.4, "rev-vdW-DF2": 11.1, "RPBE": 7.3, "ωB97M-V on a cluster": 8.5}, "spread_in_decades": 2.6}, {"celsius": 200, "log10_per_second": {"r²SCAN+rVV10": 10.8, "HSE06-D3(BJ)": 10.1, "rev-vdW-DF2": 11.5, "RPBE": 8.4, "ωB97M-V on a cluster": 9.4}, "spread_in_decades": 2.1}, {"celsius": 300, "log10_per_second": {"r²SCAN+rVV10": 11.1, "HSE06-D3(BJ)": 10.5, "rev-vdW-DF2": 11.7, "RPBE": 9.1, "ωB97M-V on a cluster": 9.9}, "spread_in_decades": 1.8}, {"celsius": 400, "log10_per_second": {"r²SCAN+rVV10": 11.3, "HSE06-D3(BJ)": 10.9, "rev-vdW-DF2": 11.8, "RPBE": 9.7, "ωB97M-V on a cluster": 10.3}, "spread_in_decades": 1.5}]}, {"of": "Backwards from the path's end over saddle 2. The molecule can desorb instead, so this doesn't rank gases by how readily they react.", "rates": [{"celsius": 100, "log10_per_second": {"r²SCAN+rVV10": 8.9, "HSE06-D3(BJ)": 8.3, "rev-vdW-DF2": 8.8, "RPBE": 8.3, "ωB97M-V on a cluster": 5.9}, "spread_in_decades": 3.0}, {"celsius": 200, "log10_per_second": {"r²SCAN+rVV10": 9.7, "HSE06-D3(BJ)": 9.2, "rev-vdW-DF2": 9.6, "RPBE": 9.2, "ωB97M-V on a cluster": 7.3}, "spread_in_decades": 2.4}, {"celsius": 300, "log10_per_second": {"r²SCAN+rVV10": 10.2, "HSE06-D3(BJ)": 9.8, "rev-vdW-DF2": 10.1, "RPBE": 9.8, "ωB97M-V on a cluster": 8.2}, "spread_in_decades": 2.0}, {"celsius": 400, "log10_per_second": {"r²SCAN+rVV10": 10.6, "HSE06-D3(BJ)": 10.2, "rev-vdW-DF2": 10.5, "RPBE": 10.2, "ωB97M-V on a cluster": 8.9}, "spread_in_decades": 1.7}]}]}, "notes": ["Where two minima follow each other on the path, the saddle between them wasn't located. They can differ in conformation or in bonding.", "A separate search over sites and conformers found no product of this equation alone that lies more than 0.05 eV below this path's.", "HSE06-D3(BJ)'s exact exchange is on VASP's coarser grid (PRECFOCK = Fast). "], "states": {"about": "All of these are r²SCAN+rVV10's, unless a key names another method. An atom's number is its place in the cell, and a bonded neighbour is any atom within about 1.3 times the sum of the covalent radii, which at a saddle can be a mere contact. Energies count from the surface before the step, with any arriving gas far away. An imaginary wavenumber is from DFT's curvature along a direction that the optimiser's model gave, so its size is roughly a lower limit. A slab's gap and edges are those of the whole thin slab at its k-points, surface states and underside included, so they aren't the material's own. Where a molecule has no bound empty level, its LUMO is a state of its box. The dipole is the whole cell's, and is positive where its positive end is on top. Bader's charges are from VASP's smooth valence density, in basins that critic2 found, and in tests lay up to 0.23 e from those of our DFT code (about 6% of Si's, and 10% of H's). Bader's charges are left out where their basins were doubtful, and on a slab with covalent bonds between like atoms, where their signs can mislead. Hirshfeld's are on another scale, and are usually several times smaller. ", "in_order": [{"state": "the surface before the step", "is": "a minimum", "energy_eV": 0.0, "lengths_Å": {"H109–C114": 4.22, "Mg112–O105": 4.1, "O105–H109": 0.98, "Mg112–C113": 2.34, "Mg112–C114": 2.32, "Mg112–C115": 2.32, "Mg112–C116": 2.32, "Mg112–C117": 2.34}, "bonded_neighbours_Å": {"O105": "H109 0.98, Si82 1.63", "H109": "O105 0.98", "Mg112": "O98 1.90, O104 2.09, C115 2.32, C114 2.32, C116 2.32, C113 2.34, C117 2.34", "C113": "H118 1.08, C117 1.42, C114 1.42, Mg112 2.34", "C114": "H119 1.08, C115 1.42, C113 1.42, Mg112 2.32", "C115": "H120 1.08, C116 1.42, C114 1.42, Mg112 2.32", "C116": "H121 1.08, C115 1.42, C117 1.42, Mg112 2.32", "C117": "H122 1.08, C113 1.42, C116 1.42, Mg112 2.34"}, "hirshfeld_charges_e": {"O105": -0.29, "H109": 0.14, "Mg112": 0.51, "C113": -0.1, "C114": -0.09, "C115": -0.09, "C116": -0.09, "C117": -0.1}, "gap_eV": {"r²SCAN+rVV10": 4.19, "HSE06-D3(BJ)": 4.8}, "band_edges_from_the_vacuum_eV": {"r²SCAN+rVV10": {"highest_filled": -5.92, "lowest_empty": -1.74}, "HSE06-D3(BJ)": {"highest_filled": -6.37, "lowest_empty": -1.57}}, "dipole_e_Å": -0.12}, {"state": "the path's start", "is": "a minimum", "energy_eV": 0.07, "lengths_Å": {"H109–C114": 2.4, "Mg112–O105": 3.79, "O105–H109": 0.97, "Mg112–C113": 2.37, "Mg112–C114": 2.36, "Mg112–C115": 2.32, "Mg112–C116": 2.32, "Mg112–C117": 2.35}}, {"state": "saddle 1", "is": "a saddle", "energy_eV": 0.2, "lengths_Å": {"H109–C114": 2.79, "Mg112–O105": 2.69, "O105–H109": 0.96, "Mg112–C113": 2.4, "Mg112–C114": 2.37, "Mg112–C115": 2.36, "Mg112–C116": 2.38, "Mg112–C117": 2.41}, "angles_deg": {"O105–H109–C114": 106, "Mg112–C114–H109": 67, "H109–O105–Mg112": 91, "C113–Mg112–O105": 75, "C114–Mg112–O105": 78, "C115–Mg112–O105": 111, "C116–Mg112–O105": 131, "C117–Mg112–O105": 105}, "bonded_neighbours_Å": {"O105": "H109 0.96, Si82 1.64", "H109": "O105 0.96", "Mg112": "O98 1.87, O104 2.19, C115 2.36, C114 2.37, C116 2.38, C113 2.40, C117 2.41", "C113": "H118 1.08, C117 1.42, C114 1.42, Mg112 2.40", "C114": "H119 1.08, C115 1.41, C113 1.42, Mg112 2.37", "C115": "H120 1.08, C114 1.41, C116 1.42, Mg112 2.36", "C116": "H121 1.08, C117 1.42, C115 1.42, Mg112 2.38", "C117": "H122 1.08, C113 1.42, C116 1.42, Mg112 2.41"}, "bader_charges_e": {"O105": -1.49, "H109": 0.66, "Mg112": 1.7, "C113": -0.2, "C114": -0.21, "C115": -0.16, "C116": -0.21, "C117": -0.2}, "hirshfeld_charges_e": {"O105": -0.26, "H109": 0.16, "Mg112": 0.5, "C113": -0.1, "C114": -0.1, "C115": -0.09, "C116": -0.1, "C117": -0.1}, "gap_eV": {"r²SCAN+rVV10": 4.14, "HSE06-D3(BJ)": 4.7}, "dipole_e_Å": -0.01}, {"state": "intermediate 1", "is": "a minimum", "energy_eV": 0.09, "lengths_Å": {"H109–C114": 2.86, "Mg112–O105": 2.09, "O105–H109": 0.97, "Mg112–C113": 2.43, "Mg112–C114": 2.41, "Mg112–C115": 2.33, "Mg112–C116": 2.3, "Mg112–C117": 2.35}, "other_bonds_since_the_reactants": "O104–Mg112 parted"}, {"state": "intermediate 2", "is": "a minimum", "energy_eV": 0.08, "lengths_Å": {"H109–C114": 1.86, "Mg112–O105": 2.1, "O105–H109": 1.01, "Mg112–C113": 3.11, "Mg112–C114": 3.3, "Mg112–C115": 2.83, "Mg112–C116": 2.24, "Mg112–C117": 2.45}, "other_bonds_since_the_reactants": "O78–Mg112 formed"}, {"state": "saddle 2", "is": "a saddle", "energy_eV": 0.29, "lengths_Å": {"H109–C114": 1.35, "Mg112–O105": 2.01, "O105–H109": 1.3, "Mg112–C113": 3.09, "Mg112–C114": 3.14, "Mg112–C115": 2.75, "Mg112–C116": 2.32, "Mg112–C117": 2.56}, "angles_deg": {"O105–H109–C114": 165, "Mg112–C114–H109": 47, "H109–O105–Mg112": 92, "C113–Mg112–O105": 69, "C114–Mg112–O105": 56, "C115–Mg112–O105": 76, "C116–Mg112–O105": 103, "C117–Mg112–O105": 95}, "imaginary_wavenumber_per_cm": 895, "bonded_neighbours_Å": {"O105": "Si82 1.61, Mg112 2.01", "H109": "C114 1.35", "Mg112": "O98 1.87, O105 2.01, O78 2.24, C116 2.32, C117 2.56", "C113": "H118 1.08, C117 1.38, C114 1.44", "C114": "H119 1.09, H109 1.35, C115 1.44, C113 1.44", "C115": "H120 1.08, C116 1.39, C114 1.44", "C116": "H121 1.09, C115 1.39, C117 1.45, Mg112 2.32", "C117": "H122 1.08, C113 1.38, C116 1.45, Mg112 2.56"}, "hirshfeld_charges_e": {"O105": -0.32, "H109": 0.08, "Mg112": 0.49, "C113": -0.04, "C114": -0.09, "C115": -0.04, "C116": -0.09, "C117": -0.08}, "gap_eV": {"r²SCAN+rVV10": 4.5, "HSE06-D3(BJ)": 5.13}, "dipole_e_Å": 0.04, "other_bonds_since_the_reactants": "O78–Mg112 formed, and O104–Mg112 parted"}, {"state": "the path's end", "is": "a minimum", "energy_eV": -0.11, "lengths_Å": {"H109–C114": 1.1, "Mg112–O105": 1.9, "O105–H109": 2.36, "Mg112–C113": 3.28, "Mg112–C114": 3.26, "Mg112–C115": 2.7, "Mg112–C116": 2.45, "Mg112–C117": 2.85}, "bonded_neighbours_Å": {"O105": "Si82 1.58, Mg112 1.90", "H109": "C114 1.10", "Mg112": "O98 1.87, O105 1.90, O78 2.25, C116 2.45, C115 2.70", "C113": "H118 1.08, C117 1.35, C114 1.49", "C114": "H109 1.10, H119 1.10, C113 1.49, C115 1.49", "C115": "H120 1.08, C116 1.36, C114 1.49, Mg112 2.70", "C116": "H121 1.08, C115 1.36, C117 1.47, Mg112 2.45", "C117": "H122 1.08, C113 1.35, C116 1.47"}, "hirshfeld_charges_e": {"O105": -0.42, "H109": 0.06, "Mg112": 0.51, "C113": -0.01, "C114": -0.06, "C115": -0.01, "C116": -0.04, "C117": -0.05}, "gap_eV": {"r²SCAN+rVV10": 4.11, "HSE06-D3(BJ)": 4.98}, "dipole_e_Å": 0.54, "other_bonds_since_the_reactants": "O78–Mg112 formed, and O104–Mg112 parted"}, {"state": "the surface after the step", "is": "a minimum", "lengths_Å": {"Mg112–O105": 1.9}, "bonded_neighbours_Å": {"O105": "Si82 1.58, Mg112 1.90", "Mg112": "O98 1.86, O105 1.90, O78 2.15, O104 2.25"}, "bader_charges_e": {"O105": -1.61, "Mg112": 1.7}, "hirshfeld_charges_e": {"O105": -0.45, "Mg112": 0.62}, "gap_eV": {"r²SCAN+rVV10": 5.5, "HSE06-D3(BJ)": 6.39}, "band_edges_from_the_vacuum_eV": {"r²SCAN+rVV10": {"highest_filled": -7.06, "lowest_empty": -1.56}, "HSE06-D3(BJ)": {"highest_filled": -7.94, "lowest_empty": -1.56}}, "dipole_e_Å": 0.21, "other_bonds_since_the_reactants": "O78–Mg112 formed"}, {"state": "the leaving gas", "is": "a molecule of C₅H₆", "lengths_Å": {"H109–C114": 1.1}, "bonded_neighbours_Å": {"H109": "C114 1.10", "C113": "H118 1.08, C117 1.35, C114 1.50", "C114": "H109 1.10, H119 1.10, C115 1.50, C113 1.50", "C115": "H120 1.08, C116 1.35, C114 1.50", "C116": "H121 1.08, C115 1.35, C117 1.46", "C117": "H122 1.08, C113 1.35, C116 1.46"}, "hirshfeld_charges_e": {"H109": 0.06, "C113": -0.05, "C114": -0.07, "C115": -0.05, "C116": -0.06, "C117": -0.06}, "homo_lumo_gap_eV": {"r²SCAN+rVV10": 4.14, "HSE06-D3(BJ)": 4.99}}]}, "structures": {"about": "Positions in Å of the reacting groups and the atoms that hold them, with the vacuum along +z. The slab is periodic in its plane, so two bonded atoms may be printed a cell apart. The minima and saddles are r²SCAN+rVV10's.", "the path's start": "O78 5.72 0.42 12.41; Si82 3.30 2.81 12.76; O98 3.58 -1.38 13.86; O104 6.72 -1.28 14.06; O105 2.87 2.18 14.19; H109 3.44 1.55 14.65; Mg112 4.92 -0.88 15.06; C113 5.05 1.10 16.34; C114 3.86 0.41 16.72; C115 4.24 -0.83 17.28; C116 5.66 -0.91 17.25; C117 6.15 0.29 16.68; H118 5.10 2.11 15.95; H119 2.84 0.77 16.63; H120 3.57 -1.59 17.66; H121 6.26 -1.73 17.64; H122 7.19 0.54 16.53", "saddle 1": "O78 5.72 0.49 12.36; Si82 3.40 2.72 12.72; O98 3.52 -1.30 13.79; O104 6.58 -0.88 14.21; O105 3.37 1.88 14.13; H109 3.61 2.34 14.94; Mg112 4.60 -0.36 14.99; C113 4.76 1.20 16.81; C114 3.57 0.44 16.98; C115 3.95 -0.91 17.19; C116 5.36 -0.98 17.15; C117 5.86 0.32 16.93; H118 4.83 2.28 16.72; H119 2.56 0.82 16.97; H120 3.27 -1.74 17.33; H121 5.95 -1.88 17.31; H122 6.90 0.61 16.87", "saddle 2": "O78 5.60 0.39 12.47; Si82 3.36 2.71 12.73; O98 3.50 -1.29 13.81; O104 6.72 -1.11 14.18; O105 3.35 1.85 14.09; H109 3.73 2.36 15.22; Mg112 4.47 0.20 14.40; C113 5.64 2.64 15.89; C114 4.30 2.59 16.42; C115 4.11 1.25 16.91; C116 5.22 0.49 16.57; C117 6.17 1.36 15.92; H118 6.11 3.51 15.44; H119 3.76 3.45 16.79; H120 3.22 0.89 17.41; H121 5.38 -0.55 16.81; H122 7.16 1.07 15.57", "the path's end": "O78 5.57 0.39 12.50; Si82 3.32 2.74 12.75; O98 3.49 -1.33 13.86; O104 6.83 -1.13 14.17; O105 3.23 1.87 14.07; H109 3.80 3.02 16.05; Mg112 4.27 0.30 14.34; C113 5.93 2.67 15.89; C114 4.63 2.59 16.63; C115 4.45 1.14 16.90; C116 5.54 0.47 16.43; C117 6.45 1.43 15.79; H118 6.36 3.58 15.52; H119 4.67 3.16 17.57; H120 3.62 0.71 17.44; H121 5.74 -0.59 16.53; H122 7.40 1.16 15.34"}, "notes_on_the_results": {"doubts": ["Another proposed path, which might be lower, came to nothing in DFT. The path has a hump, at which no saddle was found.", "The step draws O104 and O105, which are to hold Mg112, from 4.7 to 3.9 Å apart. Its energies include any strain of that, and may be far lower at a closer pair."]}, "run_times": ["search for the lowest product with the learned potential PET-MAD and D3(BJ), 2 runs (122 to 133 atoms): 378 to 857 s each on 16 vCPUs (AMD EPYC).", "first guesses at the step's saddles with the learned potential PET-MAD and D3(BJ), 2 runs (122 to 133 atoms): 649 to 987 s each on 16 vCPUs (AMD EPYC).", "relaxations with a learned potential, and not DFT, 2 runs (111 to 122 atoms): 13 to 38 s each on one shared H100.", "checks of the proposed structures with the learned potential PET-MAD and D3(BJ), 3 runs (122 to 133 atoms): 55 to 191 s each on 8 vCPUs (AMD EPYC, Intel Xeon).", "search for the step's paths with the learned potential PET-MAD and D3(BJ) (122 atoms): 5,675 s on 16 vCPUs (AMD EPYC).", "searches for saddles and their ends with a learned potential, and not DFT, 3 runs (122 atoms): 10 to 106 s each on one shared H100.", "single points of a molecule or a capped cluster in HSE06-D3(BJ), ωB97M-V, r²SCAN+rVV10, in a triple-zeta basis, in PySCF, 4 runs (28 atoms): 188 to 303 s each on 16 vCPUs (AMD EPYC, Intel Xeon).", "single points of a molecule or a capped cluster in HSE06-D3(BJ), ωB97M-V, r²SCAN+rVV10, in a triple-zeta basis, in PySCF, 2 runs (11 to 17 atoms): 50 to 145 s each on 8 vCPUs (AMD EPYC)."]}